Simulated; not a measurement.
{"formula": "La3CoAg2", "space_group": "Cmmm", "property": "relaxed structure and formation energy", "method": {"name": "r²SCAN", "program": "dft", "known_error": "On alloys and other crystals with few anions or none in our tests, it missed measured formation enthalpies by 0.05 eV per atom and volumes by 1.5% on average. Its competing phases and elements may have used any of our builds. Put on one zero, their energies agreed within 0.13 meV per atom in nine of ten, but about one magnetic run in fifty ended in another state."}, "notes": ["A learned potential took the relaxation's first steps, and DFT finished it. No distortion of lower symmetry was looked for, except any that an order of spins or orbitals brings, so the crystal may be unstable against one.", "The hull is built from a list of measured and predicted phases of these elements, in the same method. Most of those were relaxed by a learned potential and then loosely by DFT, which in a few left the potential's cell as it was.", "In our tests the cohesive energies of 22 transition metals missed by 0.4 eV per atom on average, and a compound carries its elements' errors in proportion.", "The states at the Fermi level are averaged over about 0.1 eV.", "A label such as La1 counts that element's sites, in the structure's order.", "The formation energy is relative to double hcp La, ferromagnetic fcc Co (lower in r²SCAN than its usual form) and fcc Ag.", "Our list of phases has no other structure of this formula, so none was compared.", "r²SCAN puts the magnetic metals Cr, Fe and Co too low in energy beside many of their compounds, so one that has been made can seem unstable, most of all where that element is among its competing phases. In our tests, the formation energies of CoSb, Co₂P, Zr₂Co, HfCo₂, FeGe, FeSi and Cr₃Si lay about 0.1 to 0.2 eV per atom above measured ones, but those of Pt's alloys with Cr or Fe (CrPt₃, FePt, FePt₃ and Fe₃Pt) lay about as far below."], "values": {"formation_energy_eV_per_atom": -0.136, "energy_above_hull_meV_per_atom": 66, "cohesive_energy_eV_per_atom": 3.85, "band_gap_eV": 0.0, "states_at_fermi_level_per_eV_per_atom": 0.72, "unenhanced_sommerfeld_coefficient_mJ_per_K2_per_mol_of_atoms": 1.7, "density_g_per_cm3": 7.18, "volume_Å3_per_atom": 26.65, "magnetic_order": "none", "dimensions_of_bonding": 3, "is_polar": false, "nearest_neighbours_Å": {"La–Co": 2.58, "Ag–Ag": 2.96}, "neighbours": {"La1": "2 Co at 2.58 Å (180° apart), 2 Ag at 3.28 Å and 10 La (2 at 3.86 and 8 at 3.88 Å)", "La2": "2 Co at 2.90 Å (83° apart), 6 Ag (2 at 3.21 and 4 at 3.41 Å) and 6 La (2 at 3.86 and 4 at 3.88 Å)", "Co": "6 La (2 at 2.58 and 4 at 2.90 Å, the nearest two 180° apart) [octahedron, uneven bonds, angles 83 to 97°]", "Ag": "2 Ag at 2.96 Å and 7 La (2 at 3.21, 1 at 3.28 and 4 at 3.41 Å)"}, "shortest_distances_of_other_pairs_Å": {"Co–Co": 3.86}, "lowest_mixture_of_other_formulas": [{"formula": "LaAg", "space_group": "Pnma", "share_of_atoms": 0.667, "formation_energy_eV_per_atom": -0.268, "structure_is_by_analogy": true}, {"formula": "LaCo", "space_group": "P6_3/mmc", "share_of_atoms": 0.333, "formation_energy_eV_per_atom": -0.07, "structure_is_from": "our own calculations"}], "energy_above_that_mixture_meV_per_atom": 66}, "structure": {"cell": {"a": 5.164, "b": 16.027, "c": 3.864}, "sites": [["La", "2a", 0, 0, 0], ["La", "4j", 0, 0.3648, 0.5], ["Co", "2b", 0.5, 0, 0], ["Ag", "4i", 0, 0.2047, 0]], "relaxed_in": "r²SCAN", "before_relaxation": {"source": "a calculated one from the Alexandria database", "space_group": "Cmmm", "cell": {"a": 5.225, "b": 16.067, "c": 3.854}, "sites": [["La", "2a", 0, 0, 0], ["La", "4j", 0, 0.3654, 0.5], ["Co", "2b", 0.5, 0, 0], ["Ag", "4i", 0, 0.203, 0]]}}, "notes_on_the_results": {"notes": ["No lower state came from starting with parallel or opposed spins."]}, "run_times": {"relaxation_and_ground_state": ["The learned potential PET-OMat, first guess at the structure, which DFT may not use (6 atoms): 12 s on 4 vCPUs (AMD EPYC).", "r²SCAN single point, 10 runs (6 atoms): from 9 s (288 k-points, light settings) to 29 s (270 k-points, spin-polarised, light settings) on 4 vCPUs (AMD EPYC), summing to 3.0 min.", "r²SCAN single point, 4 runs (12 atoms, 144 k-points, spin-polarised, light settings): 20 to 31 s each on 16 vCPUs (AMD EPYC), summing to 98 s.", "r²SCAN relaxation (6 atoms, 240 k-points, 5 steps): 25 s on 4 vCPUs (AMD EPYC).", "r²SCAN single point with band energies (6 atoms, 270 k-points, bands at 236 k-points): 10 s on 16 vCPUs (AMD EPYC).", "Together these used 43 vCPU-minutes."]}}